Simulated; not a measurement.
{"formula": "Pr2OCl3", "space_group": "C2/m", "property": "band gap", "method": {"name": "HSE06, without phonons or spin–orbit coupling", "program": "our DFT code", "known_error": "In our tests on six semiconductors with 4f electrons in the core, HSE06's gap was narrower than the measured one, mostly an edge of absorption, by 0.35 eV on average and by up to 0.6."}, "notes": ["Real 4f levels can lie within the gap, and absorb light below it.", "Coordinates of k are in the reciprocal axes of the conventional cell.", "The remaining notes are on the crystal's structure and ground state.", "Pr is calculated as trivalent, with its 4f electrons held in the core, so their moment and levels are left out. Its PAW file is pslibrary's, regenerated with an added f projector that was set by agreement with VASP.", "Pr's filled 4f level can really lie above the anions' bands, and narrow the gap greatly. Pr₂O₃'s measured optical gap is 3.9 eV (quoted by Boust et al., arXiv:2110.00400), while in our test HSE06 gave 5.3 with Pr's 4f shell frozen."], "values": {"band_gap_eV": 1.68, "gap_type": "direct", "valence_top_at": "zone-boundary point k = (0, 0, 0.5)", "conduction_bottom_at": "zone-boundary point k = (0, 0, 0.5)", "least_direct_gap_eV": 1.68}, "structure": {"cell": {"a": 15.5, "b": 4.096, "c": 10.383, "beta": 116.88}, "sites": [["Pr", "4i", 0.0898, 0, 0.4472], ["Pr", "4i", 0.3657, 0, 0.207], ["O", "4i", 0.0833, 0, 0.6732], ["Cl", "4i", 0.1604, 0, 0.0159], ["Cl", "4i", 0.2669, 0, 0.3843], ["Cl", "4i", 0.4462, 0, 0.7716]], "relaxed_in": "r²SCAN+rVV10", "starting_structure": "a calculated one from the Open Quantum Materials Database"}, "ground_state": {"method": "r²SCAN+rVV10", "program": "our DFT code", "energy_above_hull_meV_per_atom": 24, "band_gap_eV": 1.38, "magnetic_order_without_4f_moments": "none"}, "run_times": {"this_property": ["Our DFT code, HSE06 single point with band energies (12 atoms, 54 k-points, bands at 6 k-points): 2.8 min on 16 vCPUs (AMD EPYC)."]}}